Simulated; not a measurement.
{"formula": "Y6Ge2SbSe3", "space_group": "C2/m", "property": "Bader charges", "method": {"name": "r²SCAN+rVV10, with Bader's analysis of the density", "program": "our DFT code", "known_error": "In our tests on over 100 crystals, our DFT code's and VASP's mean charges of an element differed by 0.01 e in the median, and by about 0.3 e at most, in perchlorates, where our DFT code's match a calculation with all the electrons."}, "notes": ["A Bader charge is not an oxidation state: in a salt it's usually smaller, and in an alloy it also counts how the atoms share the space.", "Our own script averages the atoms' charges, and gives any maximum of the density on a bond between two like atoms of a non-metal or metalloid to those atoms.", "Electrons between the atoms, as in an electride, count as an atom's unless the density has a maximum there.", "The values leave out spin–orbit coupling."], "values": {"mean_charges_e": {"Y": 1.75, "Ge": -2.11, "Sb": -1.77, "Se": -1.5}, "mean_basin_volumes_Å3": {"Y": 16.2, "Ge": 34.7, "Sb": 38.8, "Se": 33.4}}, "structure": {"cell": {"a": 18.12, "b": 4.155, "c": 8.333, "beta": 103.06}, "sites": [["Y", "4i", 0.1702, 0, 0.0992], ["Y", "4i", 0.1708, 0, 0.5759], ["Y", "4i", 0.4942, 0, 0.7406], ["Ge", "4i", 0.333, 0, 0.6656], ["Sb", "2a", 0, 0, 0], ["Se", "2c", 0, 0, 0.5], ["Se", "4i", 0.3354, 0, 0.1664]], "relaxed_in": "r²SCAN+rVV10", "starting_structure": "a calculated one from the Alexandria database"}, "ground_state": {"method": "r²SCAN+rVV10", "program": "our DFT code", "energy_above_hull_meV_per_atom": 22, "magnetic_order": "none"}, "run_times": {"this_property": ["Our DFT code, r²SCAN+rVV10 single point with Bader charges (12 atoms, 288 k-points): 24 s on 16 vCPUs (AMD EPYC)."]}}